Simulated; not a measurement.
{"defect": "a vacancy of As", "place": "0.7 Å into the GaAs from interface 1, the (001) interface of GaAs under Al₀.₂₅Ga₀.₇₅As", "stack": "Al₀.₂₅Ga₀.₇₅As on GaAs(001)", "series": ["the As vacancy in a stack of Al₀.₂₅Ga₀.₇₅As on GaAs(001), by its depth at interface 1, the (001) interface of GaAs under Al₀.₂₅Ga₀.₇₅As"], "model": "The clean cell has 192 atoms and is 11.3 × 11.3 Å in the plane. It repeats 18 Å of GaAs and 16 Å of Al₀.₂₅Ga₀.₇₅As, with no vacuum. The cell is a coherent (001) superlattice of 18 Å of GaAs and 16 Å of Al₀.₂₅Ga₀.₇₅As, with GaAs's r²SCAN lattice constant in the plane (a = 5.668 Å). An alloy is ordered, so that each site's four neighbours have their sublattice's mean composition, and its band edges differ somewhat from a random one's. The alloy's cation planes are in turn pure Ga and half Al, so its nearest Al lies 3.5 Å from interface 1 and 0.7 Å from interface 2. It was built from the ideal lattices, and r²SCAN relaxed its atoms and its period.", "method": "Plane-wave PAW DFT in our DFT code, with waves that fade out about a cutoff of 510 eV and end at 561, the one k-point (¼, ¼, ¼) and 0.01 eV of Gaussian smearing. The meta-GGA r²SCAN and the screened hybrid HSE06 each relaxed all the atoms, at a fixed lattice. The learned potential PET-MAD, which knows no charge, relaxed 70 starts near this site and proposed 32 forms. Rough neutral single points, and then the relaxed states' orbitals, suggested which charges could be stable with the Fermi level between about -0.2 and 1.5 eV on HSE06's scale below. No charge past ±4 was tried, nor past ±2 in a cell that differs from the clean one only by an O atom or an added H. r²SCAN relaxed the likeliest forms, and some that were built by rule, with the charge +3, +2, +1, 0, −1, −2, −3 or −4. In each charge that it held, it also relaxed any new form among the lowest two that another learned potential found from those forms and 32 or more distortions. That search had two rounds, whose starts and forms are counted together, repeats included. The second had more and other distortions, and handed up to twice as many forms to r²SCAN. HSE06 relaxed the lowest of them and further starts, with the charge +3, +2, +1, 0, −1, −2 or −3. Each charge's lowest state was then solved again, in every functional, with a free spin and a search for lower electronic states. A charge counts only if it stays at the defect. Its periodic images are removed by this study's own solution of Komsa and Pasquarello's model, with a Gaussian charge and a fitted dipole between layers of calculated permittivity, lined up at the far atoms. As a check, HSE06 relaxed each state again in a cell of twice the area, without that search. A layer's band edges are calculated apart, in the same functional on a k-mesh, and lined up by the potential at its inner atoms. They are the bulk material's, and lack a thin layer's confinement, though a monolayer's are those of the lone sheet. A crystal's have r²SCAN's shift from spin–orbit coupling, which nothing else has, and a glass's lie in the tails of its bands. No energy has vibrations or temperature.", "known_errors": "Against 10 measured levels of dangling bonds at Si and SiC under SiO₂, HSE06 was 0.58 eV off on average (28% of the gap). That failed our check, as it did no better between like cases than predicting no change. On Si its +1/0 levels were on average 0.31 eV too low (28%), and its 0/−1 levels 0.13 eV too high (12%). On SiC those of a C adatom over a second-layer C, which may not be the measured centre, were 2.01 eV too high (62%). Against 46 measured levels of main-group defects in bulk crystals, placed in the middle of such stacks' channels, HSE06 gave a value for 43, and was 0.13 eV off on average (7% of the gap). That missed our marks, but beat predicting no change between like cases. Against 24 measured levels of transition metals placed likewise, HSE06 was 0.18 eV off on average (13% of the gap). That passed our check. Against 7 measured valence offsets of heterojunctions, HSE06 was 0.12 eV off on average (23% of their size). That missed our marks, but beat predicting no change between like cases. HSE06's isotropic hyperfine couplings were a median of 22% from 9 measured ones. That missed our marks, but beat predicting no change between like cases. A 4×4 k-mesh moved r²SCAN's formation energies of seven defects by up to 0.03 eV (about 1%) in a stack on Si that is 12 Å wide, and a Si vacancy's by 0.18 eV (about 5%) in one of 11 Å. The search for forms had one round unless the method says two, and it can miss a lower one, above all in a glass. After one round, a harder search put some charge over 0.1 eV lower in r²SCAN in 18 of 70 random defects, by 0.55 eV on average (19% of those formation energies) and up to 1.3. After two, a third round did so in 8 of 50 others, by 0.47 eV on average (23% of those formation energies) and up to 1.0. A state with fewer than two unpaired electrons had our DFT code's light search for lower electronic states, and its standard one lowered none of 180 such states. In 139 defects, VASP's r²SCAN levels on the same structures differed by 0.02 eV on average (0.8% of the first layer's HSE06 gap).", "notes": ["In HSE06's charge −2 and −3 a neighbouring Ga has moved into the vacant site and left its own, which makes another defect. So a level between such a charge and another joins two different defects.", "A cell of twice the area moves HSE06's energy of charge −2 by +0.24 eV and −3 by +0.21 eV, so the values aren't converged to better than that.", "At a level outside the gap of GaAs, one of the two charges would in time give its carrier to those bands. It stays at the defect here, since this thin cell's gap is wider or its own atoms hold it."], "conventions": "Edges, levels and orbitals count from each functional's own valence edge of GaAs, where that layer comes nearest to the defect. A formation energy has the Fermi level there, and exchanges atoms with grey As. A solid element has its r²SCAN structure, with rVV10 for As, a dense k-mesh, and no spin unless it's Cr, Mn, Fe, Co or Ni. Atoms keep their numbers in the clean stack. The near atoms' places count from the defect's centre, with z across the layers. Each is at its periodic image nearest that, so a bond may cross the cell's edge. An IAO charge is an atom's charge in our DFT code's intrinsic atomic orbitals. A distortion includes any shift of whole layers against each other, which so small a cell can exaggerate.", "the_site_in_the_clean_stack_in_HSE06": {"atoms": [{"atom": "As97", "bonds_angstrom": ["Ga 2.454", "Ga 2.455", "Ga 2.455", "Ga 2.455"], "bond_angles_degrees": [109.4, 109.4, 109.5, 109.5, 109.5, 109.5], "iao_charge": -0.08}], "distances_between_its_neighbours_angstrom": [4.01, 4.01, 4.01, 4.01, 4.01, 4.01]}, "band_edges_eV": {"HSE06": {"GaAs": {"valence": 0.0, "conduction": 1.25}, "Al₀.₂₅Ga₀.₇₅As": {"valence": -0.14, "conduction": 1.43}}, "HISS": {"GaAs": {"valence": 0.0, "conduction": 1.62}, "Al₀.₂₅Ga₀.₇₅As": {"valence": -0.15, "conduction": 1.8}}, "TASK": {"GaAs": {"valence": 0.0, "conduction": 1.56}, "Al₀.₂₅Ga₀.₇₅As": {"valence": -0.16, "conduction": 1.76}}, "r²SCAN": {"GaAs": {"valence": 0.0, "conduction": 0.85}, "Al₀.₂₅Ga₀.₇₅As": {"valence": -0.14, "conduction": 1.06}}, "G₀W₀ from HSE06, in the bulk crystal, on HSE06's scale, with no like correction to the defect's levels": {"known_error": "G₀W₀'s edges aren't shown to be better than the hybrids'. It has no vertex terms or vibrations, its gap of Si is 1.41 eV, or 26% over the 1.12 measured at room temperature, and a start from r²SCAN made seven crystals' gaps 6 to 15% narrower.", "GaAs": {"valence": -0.58, "conduction": 0.91}, "Al₀.₂₅Ga₀.₇₅As": {"valence": -0.73, "conduction": 1.12}}}, "lowest held charges as the Fermi level rises through the gap of GaAs": {"HSE06": ["+1", "−1", "−3"], "HISS": ["+3", "+1", "−1", "−3"], "TASK": ["+1", "−1", "−3"], "r²SCAN": ["+1", "−1", "−3"]}, "charge_transition_levels": [{"charges": "+3/+2", "eV": {"HSE06": 0.08, "HISS": 0.26, "TASK": -0.07, "r²SCAN": -0.17}, "against GaAs": {"in the gap": ["HSE06", "HISS"], "under the valence edge": ["TASK", "r²SCAN"]}, "in_HSE06": {"both_charges_can_be_the_lowest": false, "mass_weighted_distortion_angstrom_root_u": 5.2, "from the edges of GaAs, eV": {"over_valence": 0.08, "under_conduction": 1.17}, "from the edges of Al₀.₂₅Ga₀.₇₅As, eV": {"over_valence": 0.22, "under_conduction": 1.35}, "at the fixed atoms of charge +3": {"vertical_level_eV": 0.4, "relaxation_energy_eV": 0.32}, "eV in a cell of twice the area": 0.12}}, {"charges": "+3/+1", "eV": {"HSE06": -0.08, "HISS": 0.16, "TASK": -0.23, "r²SCAN": -0.29}, "against GaAs": {"under the valence edge": ["HSE06", "TASK", "r²SCAN"], "in the gap": ["HISS"]}, "in_HSE06": {"both_charges_can_be_the_lowest": true, "mass_weighted_distortion_angstrom_root_u": 14.6, "that without the shift of the whole GaAs against the rest": 13.1, "from the edges of GaAs, eV": {"over_valence": -0.08, "under_conduction": 1.33}, "from the edges of Al₀.₂₅Ga₀.₇₅As, eV": {"over_valence": 0.06, "under_conduction": 1.51}, "eV in a cell of twice the area": -0.06}}, {"charges": "+2/+1", "eV": {"HSE06": -0.24, "HISS": 0.06, "TASK": -0.4, "r²SCAN": -0.41}, "against GaAs": {"under the valence edge": ["HSE06", "TASK", "r²SCAN"], "in the gap": ["HISS"]}, "in_HSE06": {"both_charges_can_be_the_lowest": false, "mass_weighted_distortion_angstrom_root_u": 11.5, "that without the shift of the whole GaAs against the rest": 10.4, "from the edges of GaAs, eV": {"over_valence": -0.24, "under_conduction": 1.49}, "from the edges of Al₀.₂₅Ga₀.₇₅As, eV": {"over_valence": -0.1, "under_conduction": 1.67}, "at the fixed atoms of charge +2": {"vertical_level_eV": 0.4, "relaxation_energy_eV": 0.64}, "eV in a cell of twice the area": -0.23}}, {"charges": "+1/0", "eV": {"HSE06": 0.75, "HISS": 1.0, "TASK": 0.67, "r²SCAN": 0.48}, "against GaAs": {"in the gap": ["HSE06", "HISS", "TASK", "r²SCAN"]}, "in_HSE06": {"both_charges_can_be_the_lowest": false, "from the edges of GaAs, eV": {"over_valence": 0.75, "under_conduction": 0.5}, "from the edges of Al₀.₂₅Ga₀.₇₅As, eV": {"over_valence": 0.89, "under_conduction": 0.69}, "at the fixed atoms of charge +1": {"vertical_level_eV": 1.17, "relaxation_energy_eV": 0.43}, "at the fixed atoms of charge 0": {"vertical_level_eV": 0.36, "relaxation_energy_eV": 0.38}, "eV in a cell of twice the area": 0.83}}, {"charges": "+1/−1", "eV": {"HSE06": 0.67, "HISS": 0.96, "TASK": 0.62, "r²SCAN": 0.45}, "against GaAs": {"in the gap": ["HSE06", "HISS", "TASK", "r²SCAN"]}, "in_HSE06": {"both_charges_can_be_the_lowest": true, "mass_weighted_distortion_angstrom_root_u": 14.3, "note": "The two charges differ in their bonds, so the distortion and any relaxation energy include that rebonding, which may have a barrier.", "from the edges of GaAs, eV": {"over_valence": 0.67, "under_conduction": 0.58}, "from the edges of Al₀.₂₅Ga₀.₇₅As, eV": {"over_valence": 0.81, "under_conduction": 0.76}, "eV in a cell of twice the area": 0.65}}, {"charges": "0/−1", "eV": {"HSE06": 0.59, "HISS": 0.92, "TASK": 0.58, "r²SCAN": 0.41}, "against GaAs": {"in the gap": ["HSE06", "HISS", "TASK", "r²SCAN"]}, "in_HSE06": {"both_charges_can_be_the_lowest": false, "mass_weighted_distortion_angstrom_root_u": 11.7, "note": "The two charges differ in their bonds, so the distortion and any relaxation energy include that rebonding, which may have a barrier.", "from the edges of GaAs, eV": {"over_valence": 0.59, "under_conduction": 0.66}, "from the edges of Al₀.₂₅Ga₀.₇₅As, eV": {"over_valence": 0.73, "under_conduction": 0.84}, "at the fixed atoms of charge 0": {"vertical_level_eV": 1.11, "relaxation_energy_eV": 0.52}, "at the fixed atoms of charge −1": {"vertical_level_eV": 0.11, "relaxation_energy_eV": 0.49}, "eV in a cell of twice the area": 0.47}}, {"charges": "−1/−2", "eV": {"HSE06": 1.21, "HISS": 1.28, "TASK": 1.02, "r²SCAN": 0.77}, "against GaAs": {"in the gap": ["HSE06", "HISS", "TASK", "r²SCAN"]}, "in_HSE06": {"both_charges_can_be_the_lowest": false, "note": "The two charges differ in their bonds, so the distortion and any relaxation energy include that rebonding, which may have a barrier.", "from the edges of GaAs, eV": {"over_valence": 1.21, "under_conduction": 0.04}, "from the edges of Al₀.₂₅Ga₀.₇₅As, eV": {"over_valence": 1.34, "under_conduction": 0.23}, "at the fixed atoms of charge −1": {"vertical_level_eV": 1.62, "relaxation_energy_eV": 0.42}, "at the fixed atoms of charge −2": {"vertical_level_eV": 0.38, "relaxation_energy_eV": 0.82}, "eV in a cell of twice the area": 1.45}}, {"charges": "−1/−3", "eV": {"HSE06": 0.97, "HISS": 1.05, "TASK": 0.8, "r²SCAN": 0.64}, "against GaAs": {"in the gap": ["HSE06", "HISS", "TASK", "r²SCAN"]}, "in_HSE06": {"both_charges_can_be_the_lowest": true, "mass_weighted_distortion_angstrom_root_u": 21.4, "note": "The two charges differ in their bonds, so the distortion and any relaxation energy include that rebonding, which may have a barrier.", "from the edges of GaAs, eV": {"over_valence": 0.97, "under_conduction": 0.28}, "from the edges of Al₀.₂₅Ga₀.₇₅As, eV": {"over_valence": 1.11, "under_conduction": 0.47}, "eV in a cell of twice the area": 1.08}}, {"charges": "−2/−3", "eV": {"HSE06": 0.73, "HISS": 0.82, "TASK": 0.59, "r²SCAN": 0.51}, "against GaAs": {"in the gap": ["HSE06", "HISS", "TASK", "r²SCAN"]}, "in_HSE06": {"both_charges_can_be_the_lowest": false, "note": "The two charges differ in their bonds, so the distortion and any relaxation energy include that rebonding, which may have a barrier.", "from the edges of GaAs, eV": {"over_valence": 0.73, "under_conduction": 0.52}, "from the edges of Al₀.₂₅Ga₀.₇₅As, eV": {"over_valence": 0.87, "under_conduction": 0.71}, "at the fixed atoms of charge −2": {"vertical_level_eV": 1.01, "relaxation_energy_eV": 0.28}, "at the fixed atoms of charge −3": {"vertical_level_eV": 0.58, "relaxation_energy_eV": 0.15}, "eV in a cell of twice the area": 0.7}}], "U = E(q+1) + E(q−1) − 2E(q), in eV, by q": {"+2": {"HSE06": -0.32, "HISS": -0.2, "TASK": -0.34, "r²SCAN": -0.24}, "+1": {"HSE06": 0.99, "HISS": 0.95, "TASK": 1.07, "r²SCAN": 0.89}, "0": {"HSE06": -0.16, "HISS": -0.09, "TASK": -0.1, "r²SCAN": -0.08}, "−1": {"HSE06": 0.62, "HISS": 0.37, "TASK": 0.44, "r²SCAN": 0.36}, "−2": {"HSE06": -0.48, "HISS": -0.46, "TASK": -0.43, "r²SCAN": -0.25}}, "charge_states": [{"charge": "+3", "formation_energy_eV": {"HSE06": 3.17, "HISS": 3.03, "r²SCAN": 3.85}, "in_HSE06": {"net_spin_moment_mu_B": 0, "atoms": [{"atom": "Ga89", "bonds_angstrom": {"As87": 2.389, "As82": 2.389, "As104": 2.397}, "bond_angles_degrees": [118.1, 118.6, 118.7], "iao_charge": 0.25, "iao_charge_in_the_clean_stack": 0.08}, {"atom": "Ga109", "bonds_angstrom": {"As114": 2.39, "As117": 2.392, "As102": 2.399}, "bond_angles_degrees": [118.5, 118.5, 118.6], "iao_charge": 0.24, "iao_charge_in_the_clean_stack": 0.09}, {"atom": "Ga105", "bonds_angstrom": {"As119": 2.39, "As113": 2.392, "As103": 2.399}, "bond_angles_degrees": [118.5, 118.5, 118.6], "iao_charge": 0.24, "iao_charge_in_the_clean_stack": 0.09}, {"atom": "Ga93", "bonds_angstrom": {"As85": 2.389, "As81": 2.389, "As101": 2.398}, "bond_angles_degrees": [118.0, 118.7, 118.7], "iao_charge": 0.25, "iao_charge_in_the_clean_stack": 0.08}], "distances_across_the_defect_angstrom": {"Ga89–Ga93": 4.86, "Ga109–Ga105": 4.87, "Ga89–Ga105": 4.89, "Ga89–Ga109": 4.89, "Ga109–Ga93": 4.9, "Ga105–Ga93": 4.9}, "largest_move_of_a_host_atom_angstrom": {"within 5 Å": 0.54, "beyond": 0.08}, "localised_orbitals": [{"eV": 0.42, "spin": "both", "filling": 0.0, "share_on_the_near_atoms": 0.69, "largest_shares": {"Ga105": 0.15, "Ga109": 0.15, "Ga89": 0.11, "Ga93": 0.11}}, {"eV": 1.2, "spin": "both", "filling": 0.0, "share_on_the_near_atoms": 0.57, "largest_shares": {"Ga93": 0.2, "Ga89": 0.18, "Ga92": 0.04, "Ga96": 0.04}}, {"eV": 1.34, "spin": "both", "filling": 0.0, "share_on_the_near_atoms": 0.44, "largest_shares": {"Ga89": 0.09, "Ga93": 0.09, "Ga105": 0.05, "Ga109": 0.05}}], "included_correction_for_periodic_images_eV": 0.36, "near_atoms_angstrom": {"Ga89": [-1.72, -1.72, -1.73], "Ga93": [1.72, 1.72, -1.73], "Ga109": [1.72, -1.72, 1.75], "Ga105": [-1.72, 1.72, 1.75], "As104": [-2.86, -2.86, 0.04], "As102": [2.86, -2.86, -0.03], "As103": [-2.86, 2.86, -0.03], "As101": [2.86, 2.86, 0.04], "As82": [0.04, -2.86, -2.88], "As87": [-2.86, 0.04, -2.88], "As85": [2.86, -0.04, -2.88], "As81": [-0.04, 2.86, -2.88], "As117": [2.86, 0.05, 2.89], "As113": [0.05, 2.86, 2.89], "As114": [-0.04, -2.86, 2.89], "As119": [-2.86, -0.04, 2.89], "Ga73": [-1.4, 1.4, -4.34]}}, "change of HSE06's formation energy in a cell of twice the area, eV": -0.01}, {"charge": "+2", "formation_energy_eV": {"HSE06": 3.26, "HISS": 3.28, "r²SCAN": 3.67}, "in_HSE06": {"net_spin_moment_mu_B": 1, "atoms": [{"atom": "Ga89", "bonds_angstrom": {"As82": 2.402, "As87": 2.402, "As104": 2.402}, "bond_angles_degrees": [116.0, 116.9, 117.0], "iao_charge": 0.19, "iao_charge_in_the_clean_stack": 0.08}, {"atom": "Ga109", "bonds_angstrom": {"As114": 2.42, "As117": 2.421, "As102": 2.432}, "bond_angles_degrees": [113.1, 113.1, 113.8], "iao_charge": 0.1, "iao_charge_in_the_clean_stack": 0.09}, {"atom": "Ga105", "bonds_angstrom": {"As119": 2.419, "As113": 2.42, "As103": 2.431}, "bond_angles_degrees": [113.2, 113.2, 113.9], "iao_charge": 0.1, "iao_charge_in_the_clean_stack": 0.09}, {"atom": "Ga93", "bonds_angstrom": {"As85": 2.402, "As81": 2.402, "As101": 2.402}, "bond_angles_degrees": [116.0, 117.0, 117.1], "iao_charge": 0.2, "iao_charge_in_the_clean_stack": 0.08}], "distances_across_the_defect_angstrom": {"Ga109–Ga105": 4.25, "Ga89–Ga109": 4.46, "Ga89–Ga105": 4.47, "Ga109–Ga93": 4.47, "Ga105–Ga93": 4.47, "Ga89–Ga93": 4.63}, "largest_move_of_a_host_atom_angstrom": {"within 5 Å": 0.38, "beyond": 0.05}, "hirshfeld_spins": {"Ga109": 0.21, "Ga105": 0.21, "Ga89": 0.09, "Ga93": 0.08}, "hyperfine_couplings_MHz": [{"atom": "Ga109", "isotope": "Ga-69", "isotropic": 227.1, "principal_values": [186.5, 187.0, 307.9]}, {"atom": "Ga105", "isotope": "Ga-69", "isotropic": 213.3, "principal_values": [173.8, 174.3, 292.0]}, {"atom": "Ga89", "isotope": "Ga-69", "isotropic": 22.6, "principal_values": [9.3, 9.5, 49.1]}, {"atom": "Ga93", "isotope": "Ga-69", "isotropic": 22.9, "principal_values": [9.9, 10.1, 48.7]}], "localised_orbitals": [{"eV": -0.35, "spin": "up", "filling": 1.0, "share_on_the_near_atoms": 0.62, "largest_shares": {"Ga109": 0.16, "Ga105": 0.15, "Ga89": 0.07, "Ga93": 0.06}}, {"eV": 0.39, "spin": "down", "filling": 0.0, "share_on_the_near_atoms": 0.73, "largest_shares": {"Ga109": 0.17, "Ga105": 0.17, "Ga89": 0.1, "Ga93": 0.1}}, {"eV": 1.17, "spin": "up", "filling": 0.0, "share_on_the_near_atoms": 0.6, "largest_shares": {"Ga93": 0.2, "Ga89": 0.18, "Ga92": 0.04, "Ga96": 0.04}}, {"eV": 1.27, "spin": "up", "filling": 0.0, "share_on_the_near_atoms": 0.72, "largest_shares": {"Ga109": 0.24, "Ga105": 0.19, "As102": 0.06, "As103": 0.05}}], "included_correction_for_periodic_images_eV": 0.16, "near_atoms_angstrom": {"Ga109": [1.5, -1.5, 1.54], "Ga105": [-1.51, 1.51, 1.55], "Ga89": [-1.63, -1.63, -1.62], "Ga93": [1.64, 1.64, -1.63], "As102": [2.83, -2.82, -0.01], "As103": [-2.82, 2.83, -0.01], "As117": [2.83, 0.04, 2.86], "As113": [0.04, 2.84, 2.86], "As114": [-0.03, -2.84, 2.86], "As87": [-2.84, 0.04, -2.85], "As82": [0.04, -2.84, -2.85], "As119": [-2.84, -0.03, 2.86], "As81": [-0.03, 2.85, -2.85], "As85": [2.85, -0.03, -2.85], "As104": [-2.86, -2.86, 0.05], "As101": [2.86, 2.86, 0.04], "Ga73": [-1.4, 1.41, -4.31]}}, "change of HSE06's formation energy in a cell of twice the area, eV": 0.02}, {"charge": "+1", "formation_energy_eV": {"HSE06": 3.02, "HISS": 3.34, "r²SCAN": 3.27}, "in_HSE06": {"net_spin_moment_mu_B": 0, "atoms": [{"atom": "Ga89", "bonds_angstrom": {"As104": 2.495, "As82": 2.502, "As87": 2.601}, "bond_angles_degrees": [97.4, 97.4, 104.8], "iao_charge": 0.0, "iao_charge_in_the_clean_stack": 0.08}, {"atom": "Ga109", "bonds_angstrom": {"As114": 2.495, "As102": 2.505, "As117": 2.602}, "bond_angles_degrees": [96.9, 97.0, 105.2], "iao_charge": 0.0, "iao_charge_in_the_clean_stack": 0.09}, {"atom": "Ga105", "bonds_angstrom": {"As119": 2.398, "As113": 2.401, "As103": 2.402}, "bond_angles_degrees": [115.8, 117.4, 117.6], "iao_charge": 0.2, "iao_charge_in_the_clean_stack": 0.09}, {"atom": "Ga93", "bonds_angstrom": {"As81": 2.394, "As85": 2.396, "As101": 2.399}, "bond_angles_degrees": [116.9, 117.8, 118.0], "iao_charge": 0.23, "iao_charge_in_the_clean_stack": 0.08}], "distances_across_the_defect_angstrom": {"Ga89–Ga109": 2.95, "Ga89–Ga105": 4.07, "Ga109–Ga105": 4.08, "Ga89–Ga93": 4.14, "Ga109–Ga93": 4.14, "Ga105–Ga93": 4.74}, "largest_move_of_a_host_atom_angstrom": {"within 5 Å": 0.54, "beyond": 0.17}, "localised_orbitals": [{"eV": 1.16, "spin": "both", "filling": 0.0, "share_on_the_near_atoms": 0.61, "largest_shares": {"Ga93": 0.14, "Ga89": 0.12, "Ga109": 0.07, "Ga105": 0.07}}, {"eV": 1.39, "spin": "both", "filling": 0.0, "share_on_the_near_atoms": 0.61, "largest_shares": {"Ga93": 0.14, "Ga109": 0.12, "Ga89": 0.11, "As87": 0.05}}, {"eV": 1.57, "spin": "both", "filling": 0.0, "share_on_the_near_atoms": 0.62, "largest_shares": {"Ga105": 0.27, "Ga93": 0.07, "As119": 0.04}}], "included_correction_for_periodic_images_eV": 0.05, "near_atoms_angstrom": {"Ga89": [-1.05, -1.35, -1.05], "Ga109": [1.03, -1.36, 1.05], "Ga105": [-1.67, 1.63, 1.66], "Ga93": [1.7, 1.68, -1.68], "As117": [2.63, -0.07, 2.65], "As87": [-2.63, -0.05, -2.65], "As82": [0.04, -2.8, -2.77], "As104": [-2.78, -2.8, 0.02], "As102": [2.78, -2.8, -0.02], "As114": [-0.03, -2.81, 2.79], "As113": [0.02, 2.85, 2.85], "As81": [-0.01, 2.86, -2.85], "As103": [-2.85, 2.86, -0.03], "As85": [2.89, -0.04, -2.87], "As101": [2.88, 2.88, 0.03], "As119": [-2.89, -0.04, 2.87], "Ga73": [-1.41, 1.37, -4.23]}}, "change of HSE06's formation energy in a cell of twice the area, eV": 0.03, "higher_forms_without_the_electronic_search": {"r²SCAN": [{"eV_higher": 0.12, "net_spin_moment_mu_B": 0}]}}, {"charge": "0", "formation_energy_eV": {"HSE06": 3.76, "HISS": 4.34, "r²SCAN": 3.75}, "in_HSE06": {"net_spin_moment_mu_B": 1, "atoms": [{"atom": "Ga89", "bonds_angstrom": {"As104": 2.486, "As82": 2.497, "As87": 2.593}, "bond_angles_degrees": [98.4, 98.4, 106.6], "iao_charge": 0.01, "iao_charge_in_the_clean_stack": 0.08}, {"atom": "Ga109", "bonds_angstrom": {"As102": 2.52, "As114": 2.559, "As117": 2.651}, "bond_angles_degrees": [92.6, 94.9, 101.2], "iao_charge": 0.0, "iao_charge_in_the_clean_stack": 0.09}, {"atom": "Ga105", "bonds_angstrom": {"As103": 2.4, "As113": 2.403, "As119": 2.408}, "bond_angles_degrees": [116.4, 116.5, 117.3], "iao_charge": 0.21, "iao_charge_in_the_clean_stack": 0.09}, {"atom": "Ga93", "bonds_angstrom": {"As101": 2.465, "As85": 2.485, "As81": 2.501}, "bond_angles_degrees": [104.4, 104.5, 107.6], "iao_charge": -0.01, "iao_charge_in_the_clean_stack": 0.08}], "distances_across_the_defect_angstrom": {"Ga89–Ga109": 2.88, "Ga109–Ga93": 3.38, "Ga89–Ga93": 3.67, "Ga109–Ga105": 4.0, "Ga89–Ga105": 4.12, "Ga105–Ga93": 4.21}, "largest_move_of_a_host_atom_angstrom": {"within 5 Å": 0.68, "beyond": 0.19}, "hirshfeld_spins": {"Ga93": 0.32, "Ga89": 0.1, "As101": 0.06, "As85": 0.05}, "hyperfine_couplings_MHz": [{"atom": "Ga93", "isotope": "Ga-69", "isotropic": 1862.4, "principal_values": [1798.8, 1801.4, 1987.0]}, {"atom": "Ga89", "isotope": "Ga-69", "isotropic": 833.3, "principal_values": [814.3, 820.7, 864.9]}, {"atom": "As104", "isotope": "As-75", "isotropic": 169.4, "principal_values": [157.5, 161.4, 189.4]}, {"atom": "As101", "isotope": "As-75", "isotropic": 146.1, "principal_values": [127.8, 133.4, 177.1]}], "localised_orbitals": [{"eV": 0.37, "spin": "up", "filling": 1.0, "share_on_the_near_atoms": 0.66, "largest_shares": {"Ga93": 0.25, "Ga89": 0.09, "As101": 0.06, "Ga109": 0.05}}, {"eV": 1.13, "spin": "down", "filling": 0.0, "share_on_the_near_atoms": 0.63, "largest_shares": {"Ga93": 0.2, "Ga89": 0.11, "Ga109": 0.06, "As101": 0.05}}, {"eV": 1.44, "spin": "up", "filling": 0.0, "share_on_the_near_atoms": 0.59, "largest_shares": {"Ga109": 0.13, "Ga89": 0.13, "Ga105": 0.05, "Ga93": 0.05}}, {"eV": 1.55, "spin": "down", "filling": 0.0, "share_on_the_near_atoms": 0.57, "largest_shares": {"Ga109": 0.11, "Ga89": 0.11, "Ga93": 0.09, "As114": 0.04}}], "included_correction_for_periodic_images_eV": 0.0, "near_atoms_angstrom": {"Ga109": [1.0, -1.26, 0.91], "Ga89": [-1.08, -1.4, -1.07], "Ga93": [1.4, 1.3, -1.26], "Ga105": [-1.65, 1.65, 1.63], "As117": [2.63, -0.06, 2.63], "As87": [-2.64, -0.06, -2.65], "As114": [-0.01, -2.76, 2.73], "As81": [0.05, 2.78, -2.76], "As102": [2.78, -2.78, -0.03], "As82": [0.04, -2.82, -2.79], "As104": [-2.81, -2.83, 0.01], "As85": [2.84, 0.0, -2.81], "As101": [2.85, 2.85, 0.0], "As113": [0.03, 2.88, 2.84], "As119": [-2.88, -0.03, 2.84], "As103": [-2.86, 2.87, -0.04], "Ga73": [-1.38, 1.39, -4.18]}}, "change of HSE06's formation energy in a cell of twice the area, eV": 0.12, "higher_forms_without_the_electronic_search": {"r²SCAN": [{"eV_higher": 0.12, "net_spin_moment_mu_B": 1}]}}, {"charge": "−1", "formation_energy_eV": {"HSE06": 4.36, "HISS": 5.26, "r²SCAN": 4.16}, "in_HSE06": {"net_spin_moment_mu_B": 0, "atoms": [{"atom": "Ga89", "bonds_angstrom": {"As104": 2.472, "As82": 2.491, "As87": 2.68, "Ga109": 2.789}, "bond_angles_degrees": [95.7, 95.7, 102.4, 103.6, 107.4, 147.9], "iao_charge": 0.01, "iao_charge_in_the_clean_stack": 0.08}, {"atom": "Ga109", "bonds_angstrom": {"As114": 2.481, "As102": 2.491, "As117": 2.701, "Ga89": 2.789}, "bond_angles_degrees": [94.0, 95.2, 103.4, 103.8, 107.3, 148.9], "iao_charge": 0.04, "iao_charge_in_the_clean_stack": 0.09}, {"atom": "Ga105", "bonds_angstrom": {"As113": 2.481, "As103": 2.491, "As119": 2.703, "Ga93": 2.788}, "bond_angles_degrees": [94.3, 95.1, 103.2, 103.8, 107.2, 148.8], "iao_charge": 0.04, "iao_charge_in_the_clean_stack": 0.09}, {"atom": "Ga93", "bonds_angstrom": {"As101": 2.475, "As81": 2.492, "As85": 2.682, "Ga105": 2.788}, "bond_angles_degrees": [95.5, 95.6, 102.5, 103.8, 107.4, 148.0], "iao_charge": 0.01, "iao_charge_in_the_clean_stack": 0.08}], "distances_across_the_defect_angstrom": {"Ga105–Ga93": 2.79, "Ga89–Ga109": 2.79, "Ga109–Ga105": 3.57, "Ga89–Ga105": 3.59, "Ga109–Ga93": 3.59, "Ga89–Ga93": 3.64}, "new_bonds_angstrom": {"Ga89–Ga109": 2.79, "Ga93–Ga105": 2.79}, "largest_move_of_a_host_atom_angstrom": {"within 5 Å": 0.64, "beyond": 0.19}, "localised_orbitals": [{"eV": 0.14, "spin": "both", "filling": 1.0, "share_on_the_near_atoms": 0.56, "largest_shares": {"Ga93": 0.08, "Ga89": 0.08, "Ga105": 0.05, "Ga109": 0.05}}, {"eV": 1.66, "spin": "both", "filling": 0.0, "share_on_the_near_atoms": 0.52, "largest_shares": {"Ga105": 0.14, "Ga93": 0.12, "As85": 0.05, "As119": 0.04}}, {"eV": 1.7, "spin": "both", "filling": 0.0, "share_on_the_near_atoms": 0.56, "largest_shares": {"Ga109": 0.14, "Ga89": 0.13, "As87": 0.05, "As117": 0.04}}], "included_correction_for_periodic_images_eV": 0.01, "near_atoms_angstrom": {"Ga109": [0.96, -1.5, 0.99], "Ga105": [-0.96, 1.5, 0.98], "Ga89": [-1.02, -1.51, -0.98], "Ga93": [1.02, 1.51, -0.97], "As87": [-2.62, -0.09, -2.59], "As119": [-2.61, 0.1, 2.6], "As117": [2.61, -0.11, 2.6], "As85": [2.62, 0.09, -2.59], "As102": [2.8, -2.84, -0.02], "As103": [-2.8, 2.85, -0.02], "As82": [0.02, -2.86, -2.79], "As81": [-0.02, 2.87, -2.79], "As113": [0.03, 2.86, 2.8], "As114": [-0.03, -2.87, 2.81], "As104": [-2.83, -2.87, 0.02], "As101": [2.83, 2.87, 0.02], "Ga73": [-1.42, 1.39, -4.14]}}, "change of HSE06's formation energy in a cell of twice the area, eV": -0.01, "higher_forms_without_the_electronic_search": {"HSE06": [{"eV_higher": 0.07, "net_spin_moment_mu_B": 0, "new_bonds_angstrom": {"Ga89–Ga105": 2.65, "Ga93–Ga105": 2.64}, "broken_bonds_angstrom": {"Ga105–As113": 2.87, "Ga105–As119": 2.9}}], "r²SCAN": [{"eV_higher": 0.03, "net_spin_moment_mu_B": 0, "new_bonds_angstrom": {"Ga89–Ga105": 2.65, "Ga93–Ga105": 2.64}, "broken_bonds_angstrom": {"Ga105–As113": 2.88, "Ga105–As119": 2.91}}, {"eV_higher": 0.2, "net_spin_moment_mu_B": 0, "new_bonds_angstrom": {"Ga89–Ga93": 2.78}}, {"eV_higher": 0.24, "net_spin_moment_mu_B": 0, "new_bonds_angstrom": {"Ga89–Ga93": 2.59, "Ga89–Ga109": 2.67}, "broken_bonds_angstrom": {"Ga89–As104": 3.09}}, {"eV_higher": 0.32, "net_spin_moment_mu_B": 0, "new_bonds_angstrom": {"Ga93–Ga105": 2.62, "Ga105–Ga109": 2.68}, "broken_bonds_angstrom": {"As103–Ga105": 2.95, "Ga105–As119": 2.94}}, {"eV_higher": 0.36, "net_spin_moment_mu_B": 0, "new_bonds_angstrom": {"Ga89–Ga109": 2.62, "Ga105–Ga109": 2.65}, "broken_bonds_angstrom": {"As102–Ga109": 3.01, "Ga109–As117": 2.92}}, {"eV_higher": 0.53, "net_spin_moment_mu_B": 0, "new_bonds_angstrom": {"Ga89–Ga105": 2.58, "Ga89–Ga109": 2.58}, "broken_bonds_angstrom": {"As82–Ga89": 3.0, "As87–Ga89": 3.03}}]}}, {"charge": "−2", "formation_energy_eV": {"HSE06": 5.56, "HISS": 6.54, "r²SCAN": 4.92}, "in_HSE06": {"net_spin_moment_mu_B": 1, "atoms": [{"atom": "Ga89", "bonds_angstrom": {"As104": 2.425, "Ga105": 2.479, "As87": 2.481, "As82": 2.516}, "bond_angles_degrees": [104.7, 107.2, 107.3, 111.5, 111.9, 113.9], "iao_charge": -0.02, "iao_charge_in_the_clean_stack": 0.08}, {"atom": "Ga109", "bonds_angstrom": {"As114": 2.45, "As117": 2.451, "As102": 2.486, "Ga105": 2.642}, "bond_angles_degrees": [107.6, 108.1, 108.4, 108.5, 111.1, 113.1], "iao_charge": 0.04, "iao_charge_in_the_clean_stack": 0.09}, {"atom": "Ga105", "bonds_angstrom": {"Ga93": 2.47, "Ga89": 2.479, "Ga109": 2.642}, "bond_angles_degrees": [103.7, 104.3, 111.4], "iao_charge": 0.01, "iao_charge_in_the_clean_stack": 0.09}, {"atom": "Ga93", "bonds_angstrom": {"As101": 2.426, "Ga105": 2.47, "As81": 2.481, "As85": 2.514}, "bond_angles_degrees": [104.9, 107.4, 107.4, 111.6, 111.9, 113.4], "iao_charge": -0.02, "iao_charge_in_the_clean_stack": 0.08}, {"atom": "As103", "bonds_angstrom": {"Ga90": 2.43, "Ga95": 2.431, "Ga112": 2.472}, "bond_angles_degrees": [101.5, 101.8, 105.2], "iao_charge": -0.14, "iao_charge_in_the_clean_stack": -0.08}, {"atom": "As113", "bonds_angstrom": {"Ga125": 2.43, "Ga110": 2.44, "Al122": 2.454}, "bond_angles_degrees": [100.1, 101.2, 103.2], "iao_charge": -0.23, "iao_charge_in_the_clean_stack": -0.14}, {"atom": "As119", "bonds_angstrom": {"Al121": 2.426, "Ga111": 2.434, "Ga127": 2.449}, "bond_angles_degrees": [100.9, 101.8, 103.3], "iao_charge": -0.24, "iao_charge_in_the_clean_stack": -0.14}], "distances_across_the_defect_angstrom": {"Ga105–Ga93": 2.47, "Ga89–Ga105": 2.48, "Ga109–Ga105": 2.64, "Ga89–Ga109": 4.03, "Ga109–Ga93": 4.04, "Ga89–Ga93": 4.09}, "new_bonds_angstrom": {"Ga89–Ga105": 2.48, "Ga93–Ga105": 2.47, "Ga105–Ga109": 2.64}, "broken_bonds_angstrom": {"As103–Ga105": 3.46, "Ga105–As113": 3.46, "Ga105–As119": 3.5}, "largest_move_of_a_host_atom_angstrom": {"within 5 Å": 2.16, "beyond": 0.21}, "hirshfeld_spins": {"Ga105": 0.19, "Ga109": 0.18, "As103": 0.06, "Ga89": 0.05}, "hyperfine_couplings_MHz": [{"atom": "Ga109", "isotope": "Ga-69", "isotropic": 346.8, "principal_values": [288.8, 290.3, 461.4]}, {"atom": "Ga105", "isotope": "Ga-69", "isotropic": -156.6, "principal_values": [-223.7, -221.7, -24.3]}, {"atom": "As103", "isotope": "As-75", "isotropic": 146.2, "principal_values": [123.4, 124.6, 190.6]}, {"atom": "Ga89", "isotope": "Ga-69", "isotropic": 147.4, "principal_values": [132.3, 134.7, 175.3]}], "localised_orbitals": [{"eV": 0.17, "spin": "up", "filling": 1.0, "share_on_the_near_atoms": 0.55, "largest_shares": {"Ga105": 0.09, "As119": 0.09, "As113": 0.08, "Ga89": 0.07}}, {"eV": 0.23, "spin": "down", "filling": 1.0, "share_on_the_near_atoms": 0.57, "largest_shares": {"Ga105": 0.11, "As119": 0.09, "Ga93": 0.08, "Ga89": 0.08}}, {"eV": 0.42, "spin": "up", "filling": 1.0, "share_on_the_near_atoms": 0.58, "largest_shares": {"As103": 0.1, "Ga105": 0.1, "Ga109": 0.09, "As113": 0.03}}, {"eV": 1.01, "spin": "down", "filling": 0.0, "share_on_the_near_atoms": 0.69, "largest_shares": {"Ga105": 0.17, "Ga109": 0.16, "Ga89": 0.05, "As103": 0.05}}, {"eV": 2.16, "spin": "up", "filling": 0.0, "share_on_the_near_atoms": 0.48, "largest_shares": {"Ga105": 0.21, "Ga89": 0.04, "Ga109": 0.04, "Ga93": 0.04}}], "included_correction_for_periodic_images_eV": 0.07, "near_atoms_angstrom": {"Ga105": [-0.19, 0.22, 0.13], "Ga89": [-1.53, -1.35, -1.25], "Ga93": [1.36, 1.54, -1.26], "Ga109": [1.38, -1.38, 1.53], "As113": [-0.11, 2.61, 2.63], "As119": [-2.63, 0.11, 2.65], "As103": [-2.65, 2.66, 0.08], "As82": [-0.07, -2.75, -2.74], "As85": [2.76, 0.08, -2.74], "As102": [2.79, -2.78, 0.03], "As87": [-2.89, 0.02, -2.81], "As81": [-0.02, 2.9, -2.82], "As114": [-0.03, -2.86, 2.88], "As117": [2.86, 0.03, 2.88], "As104": [-2.91, -2.87, 0.04], "As101": [2.87, 2.92, 0.04], "Ga73": [-1.43, 1.44, -4.18], "Al121": [-1.48, -1.37, 4.19], "Ga125": [1.37, 1.49, 4.2], "Ga110": [1.36, 4.2, 1.51], "Ga111": [-4.2, -1.37, 1.52], "Ga95": [-4.23, 1.5, -1.36], "Ga90": [-1.5, 4.23, -1.37], "Al122": [-1.33, 4.13, 4.13], "Ga127": [-4.13, 1.33, 4.14], "Ga112": [-4.15, 4.15, 1.36]}}, "change of HSE06's formation energy in a cell of twice the area, eV": 0.24, "higher_forms_without_the_electronic_search": {"HSE06": [{"eV_higher": 0.24, "net_spin_moment_mu_B": 1, "new_bonds_angstrom": {"Ga89–Ga109": 2.71}}], "r²SCAN": [{"eV_higher": 0.21, "net_spin_moment_mu_B": 1, "new_bonds_angstrom": {"Ga89–Ga93": 2.41, "Ga89–Ga105": 2.47, "Ga89–Ga109": 2.47}, "broken_bonds_angstrom": {"As82–Ga89": 3.72, "As87–Ga89": 3.72, "Ga89–As104": 3.78}}, {"eV_higher": 0.37, "net_spin_moment_mu_B": 1, "new_bonds_angstrom": {"Ga89–Ga105": 2.77}}]}}, {"charge": "−3", "formation_energy_eV": {"HSE06": 6.29, "HISS": 7.36, "r²SCAN": 5.44}, "in_HSE06": {"net_spin_moment_mu_B": 0, "atoms": [{"atom": "Ga89", "bonds_angstrom": {"Ga109": 2.414, "As104": 2.449, "As82": 2.467, "As87": 2.52}, "bond_angles_degrees": [105.4, 105.8, 106.8, 111.2, 112.8, 114.1], "iao_charge": -0.03, "iao_charge_in_the_clean_stack": 0.08}, {"atom": "Ga109", "bonds_angstrom": {"Ga93": 2.414, "Ga89": 2.414, "Ga105": 2.417}, "bond_angles_degrees": [112.1, 113.6, 113.9], "iao_charge": -0.03, "iao_charge_in_the_clean_stack": 0.09}, {"atom": "Ga105", "bonds_angstrom": {"Ga109": 2.417, "As113": 2.457, "As119": 2.458, "As103": 2.526}, "bond_angles_degrees": [104.9, 106.0, 106.2, 112.4, 113.1, 113.4], "iao_charge": -0.03, "iao_charge_in_the_clean_stack": 0.09}, {"atom": "Ga93", "bonds_angstrom": {"Ga109": 2.414, "As101": 2.449, "As85": 2.469, "As81": 2.519}, "bond_angles_degrees": [105.5, 106.0, 106.7, 111.2, 112.8, 113.9], "iao_charge": -0.03, "iao_charge_in_the_clean_stack": 0.08}, {"atom": "As102", "bonds_angstrom": {"Ga91": 2.425, "Ga94": 2.427, "Ga108": 2.45}, "bond_angles_degrees": [101.1, 101.3, 104.5], "iao_charge": -0.17, "iao_charge_in_the_clean_stack": -0.08}, {"atom": "As114", "bonds_angstrom": {"Al121": 2.428, "Ga126": 2.436, "Ga106": 2.439}, "bond_angles_degrees": [100.9, 102.6, 103.0], "iao_charge": -0.24, "iao_charge_in_the_clean_stack": -0.14}, {"atom": "As117", "bonds_angstrom": {"Ga125": 2.429, "Al123": 2.44, "Ga107": 2.443}, "bond_angles_degrees": [100.1, 102.0, 102.8], "iao_charge": -0.24, "iao_charge_in_the_clean_stack": -0.14}], "distances_across_the_defect_angstrom": {"Ga109–Ga93": 2.41, "Ga89–Ga109": 2.41, "Ga109–Ga105": 2.42, "Ga89–Ga93": 4.01, "Ga105–Ga93": 4.04, "Ga89–Ga105": 4.05}, "new_bonds_angstrom": {"Ga89–Ga109": 2.41, "Ga93–Ga109": 2.41, "Ga105–Ga109": 2.42}, "broken_bonds_angstrom": {"As102–Ga109": 3.78, "Ga109–As114": 3.73, "Ga109–As117": 3.71}, "largest_move_of_a_host_atom_angstrom": {"within 5 Å": 2.47, "beyond": 0.21}, "localised_orbitals": [{"eV": 0.4, "spin": "both", "filling": 1.0, "share_on_the_near_atoms": 0.58, "largest_shares": {"Ga109": 0.12, "Ga89": 0.08, "Ga93": 0.08, "As114": 0.08}}, {"eV": 0.63, "spin": "both", "filling": 1.0, "share_on_the_near_atoms": 0.59, "largest_shares": {"As102": 0.11, "Ga109": 0.11, "Ga105": 0.09, "As114": 0.03}}], "included_correction_for_periodic_images_eV": 0.19, "near_atoms_angstrom": {"Ga109": [-0.01, 0.02, 0.03], "Ga89": [-1.31, -1.52, -1.31], "Ga93": [1.52, 1.32, -1.31], "Ga105": [-1.33, 1.34, 1.56], "As117": [2.61, -0.12, 2.65], "As114": [0.11, -2.62, 2.67], "As102": [2.67, -2.66, 0.1], "As87": [-2.77, -0.07, -2.76], "As81": [0.07, 2.78, -2.76], "As103": [-2.78, 2.79, 0.07], "As104": [-2.84, -2.88, 0.03], "As101": [2.89, 2.84, 0.03], "As82": [0.04, -2.92, -2.83], "As85": [2.92, -0.03, -2.83], "As119": [-2.88, 0.0, 2.91], "As113": [0.01, 2.89, 2.92], "Ga73": [-1.38, 1.39, -4.16], "Al121": [-1.39, -1.48, 4.19], "Ga106": [-1.36, -4.19, 1.51], "Ga107": [4.19, 1.35, 1.51], "Ga125": [1.49, 1.39, 4.19], "Ga94": [1.52, -4.23, -1.35], "Ga91": [4.24, -1.52, -1.35], "Al123": [4.13, -1.32, 4.14], "Ga126": [1.32, -4.13, 4.15], "Ga108": [4.16, -4.15, 1.34]}}, "change of HSE06's formation energy in a cell of twice the area, eV": 0.21, "higher_forms_without_the_electronic_search": {"r²SCAN": [{"eV_higher": 0.34, "net_spin_moment_mu_B": 0, "new_bonds_angstrom": {"Ga89–Ga93": 2.4, "Ga89–Ga105": 2.39, "Ga89–Ga109": 2.39}, "broken_bonds_angstrom": {"As82–Ga89": 3.83, "As87–Ga89": 3.83, "Ga89–As104": 3.83}}]}}], "to_add_to_HSE06's_formation_energies_eV": {"with As from GaAs that is in equilibrium with the element Ga": -0.93}, "charges_tried_and_not_held": {"r²SCAN": {"−4": "an electron lay in the stack's own empty states, wholly or in part"}}, "agreement_of_the_functionals": {"formation_energies_of_one_sign": "7 of 7"}, "run_times": ["r²SCAN relaxation in our DFT code, 17 runs (191 to 192 atoms): 116 to 857 s each on 16 vCPUs (AMD EPYC, AMD EPYC 9755, Intel Xeon, Intel Xeon 6975P-C).", "search of the defect's forms with the learned potential PET-MAD, 2 runs (191 atoms): 115 to 238 s each on 16 vCPUs (AMD EPYC, Intel Xeon).", "r²SCAN single point with a search for lower states in our DFT code (192 atoms): 127 s on 32 vCPUs (AMD EPYC).", "r²SCAN rough single points on the proposed forms in our DFT code, 8 runs (191 atoms): 167 to 362 s each on 16 vCPUs (AMD EPYC, AMD EPYC 9755).", "r²SCAN relaxation in our DFT code, 13 runs (191 atoms): 268 to 2,190 s each on 32 vCPUs (AMD EPYC, AMD EPYC 9755, Intel Xeon).", "r²SCAN relaxation in our DFT code, 39 runs (191 atoms): 12 to 39 s each on one H100.", "relaxations with a learned potential, and not DFT, 14 runs (191 atoms): 3 to 14 s each on one shared H100.", "r²SCAN single point with a search for lower states in our DFT code, 7 runs (191 atoms): 15 to 19 s each on one H100.", "HSE06 relaxation in our DFT code (192 atoms): 215 s on 32 vCPUs (AMD EPYC).", "HSE06 single point with a search for lower states in our DFT code, 18 runs (191 to 192 atoms): 52 to 88 s each on one H100.", "HSE06 relaxation in our DFT code, 21 runs (191 to 383 atoms): 18 to 323 s each on one H100.", "HISS single point with a search for lower states in our DFT code, 8 runs (191 to 192 atoms): 66 to 76 s each on one H100.", "TASK single point with a search for lower states in our DFT code, 7 runs (191 atoms): 15 to 21 s each on one H100.", "TASK single point with a search for lower states in our DFT code (192 atoms): 129 s on 32 vCPUs (AMD EPYC).", "HSE06 relaxation in our DFT code (384 atoms): 46 s on one H200."]}